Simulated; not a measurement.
{"formula": "Sc6RhIn5", "space_group": "Cmmm", "property": "relaxed structure and formation energy", "method": {"name": "r²SCAN", "program": "dft", "known_error": "On alloys and other crystals with few anions or none in our tests, it missed measured formation enthalpies by 0.05 eV per atom and volumes by 1.5% on average. Its competing phases and elements may have used any of our builds. Put on one zero, their energies agreed within 0.13 meV per atom in nine of ten, but about one magnetic run in fifty ended in another state."}, "notes": ["A learned potential took the relaxation's first steps, and DFT finished it. No distortion of lower symmetry was looked for, except any that an order of spins or orbitals brings, so the crystal may be unstable against one.", "The hull is built from a list of measured and predicted phases of these elements, in the same method. Most of those were relaxed by a learned potential and then loosely by DFT, which in a few left the potential's cell as it was.", "In our tests the cohesive energies of 22 transition metals missed by 0.4 eV per atom on average, and a compound carries its elements' errors in proportion.", "The states at the Fermi level are averaged over about 0.1 eV.", "A label such as Sc1 counts that element's sites, in the structure's order.", "The formation energy is relative to hcp Sc (ferromagnetic in r²SCAN, unlike the real metal; the moments lower that metal by about 40 meV per Sc atom), fcc Rh and tetragonal In.", "Our list of phases has no other structure of this formula, so none was compared."], "values": {"formation_energy_eV_per_atom": -0.574, "energy_above_hull_meV_per_atom": 71, "cohesive_energy_eV_per_atom": 4.04, "band_gap_eV": 0.0, "states_at_fermi_level_per_eV_per_atom": 0.53, "unenhanced_sommerfeld_coefficient_mJ_per_K2_per_mol_of_atoms": 1.24, "density_g_per_cm3": 6.15, "volume_Å3_per_atom": 21.31, "magnetic_order": "none", "dimensions_of_bonding": 3, "is_polar": false, "nearest_neighbours_Å": {"Sc–Rh": 2.85, "Sc–In": 2.94}, "neighbours": {"Sc1": "2 Rh at 2.99 Å, 6 In (2 at 3.01, 2 at 3.07 and 2 at 3.15 Å) and 6 Sc (1 at 3.29, 4 at 3.41 and 1 at 3.60 Å)", "Sc2": "1 Rh at 2.85 Å, 7 In at 2.94 to 3.10 Å and 4 Sc (1 at 3.29, 2 at 3.41 and 1 at 3.60 Å)", "Rh": "8 Sc (4 at 2.85 and 4 at 2.99 Å) and 6 In (2 at 3.45 and 4 at 3.54 Å)", "In1": "8 Sc (4 at 2.94 and 4 at 3.07 Å), 2 Rh at 3.45 Å and 4 In at 3.59 Å", "In2": "8 Sc (4 at 2.99, 2 at 3.01 and 2 at 3.07 Å) and 4 In (2 at 3.45 and 2 at 3.47 Å)", "In3": "8 Sc (4 at 3.08, 2 at 3.10 and 2 at 3.15 Å) and 6 In (2 at 3.38, 2 at 3.45 and 2 at 3.59 Å)"}, "lowest_mixture_of_other_formulas": [{"formula": "Sc11Rh4In9", "space_group": "Cmmm", "share_of_atoms": 0.5, "formation_energy_eV_per_atom": -0.753, "structure_is_from": "Alexandria"}, {"formula": "ScIn", "space_group": "P4/mmm", "share_of_atoms": 0.375, "formation_energy_eV_per_atom": -0.556, "structure_is_from": "the Materials Project"}, {"formula": "Sc2In", "space_group": "P6_3/mmc", "share_of_atoms": 0.125, "formation_energy_eV_per_atom": -0.477, "structure_is_from": "the Materials Project"}], "energy_above_that_mixture_meV_per_atom": 71}, "structure": {"cell": {"a": 4.984, "b": 14.886, "c": 6.893}, "sites": [["Sc", "4k", 0, 0, 0.2388], ["Sc", "8n", 0, 0.3435, 0.2389], ["Rh", "2b", 0.5, 0, 0], ["In", "2c", 0.5, 0, 0.5], ["In", "4i", 0, 0.1691, 0], ["In", "4j", 0, 0.1735, 0.5]], "relaxed_in": "r²SCAN", "before_relaxation": {"source": "a calculated one from the Alexandria database", "space_group": "Cmmm", "cell": {"a": 5.005, "b": 14.959, "c": 6.896}, "sites": [["Sc", "4k", 0, 0, 0.2389], ["Sc", "8n", 0, 0.3434, 0.2392], ["Rh", "2b", 0.5, 0, 0], ["In", "2c", 0.5, 0, 0.5], ["In", "4i", 0, 0.1691, 0], ["In", "4j", 0, 0.1733, 0.5]]}}, "notes_on_the_results": {"notes": ["No lower state came from starting with parallel or opposed spins."]}, "run_times": {"relaxation_and_ground_state": ["The learned potential PET-MAD, first guess at the structure, which DFT may not use (12 atoms): 15 s on 4 vCPUs (AMD EPYC).", "r²SCAN single point, 7 runs (12 atoms): from 16 s (160 k-points, light settings) to 43 s (144 k-points, spin-polarised, light settings) on 4 vCPUs (Intel Xeon), summing to 3.4 min.", "r²SCAN single point, 5 runs: from 9 s (12 atoms, 360 k-points) to 35 s (24 atoms, 96 k-points, spin-polarised, light settings) on 16 vCPUs, summing to 1.9 min.", "r²SCAN relaxation (12 atoms, 144 k-points, 6 steps): 10 s on 16 vCPUs (AMD EPYC).", "r²SCAN single point with band energies (12 atoms, 200 k-points, bands at 190 k-points): 9 s on 16 vCPUs (AMD EPYC).", "Together these used 49 vCPU-minutes."]}}